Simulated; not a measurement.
{"formula": "La2TiPt4Ga3", "space_group": "P-4m2", "property": "altermagnetism and spin splitting", "method": {"name": "r²SCAN", "program": "dft", "known_error": "Its classing of a given order agreed with a second analysis for all 137 antiferromagnets in our tests, so it is as sure as the calculated order and structure."}, "notes": ["The values leave out spin–orbit coupling.", "The remaining notes are on the crystal's structure and ground state.", "r²SCAN can give a metal moments that are too large, or that the real one lacks, and can choose the wrong order."], "caution": "The crystal's structure or ground state is in some doubt; see the notes after the results.", "values": {"is_altermagnet": false, "largest_spin_moment_within_a_sphere_μB": 0.65}, "structure": {"cell": {"a": 4.305, "c": 10.611}, "sites": [["La", "2g", 0, 0.5, 0.2545], ["Ti", "1a", 0, 0, 0], ["Pt", "1c", 0.5, 0.5, 0.5], ["Pt", "1d", 0, 0, 0.5], ["Pt", "2g", 0, 0.5, 0.8633], ["Ga", "1b", 0.5, 0.5, 0], ["Ga", "2g", 0, 0.5, 0.6266]], "relaxed_in": "r²SCAN", "starting_structure": "a calculated one from the Alexandria database"}, "ground_state": {"method": "r²SCAN", "program": "dft", "energy_above_hull_meV_per_atom": 33, "magnetic_order": "antiferromagnetic", "kind_of_order_is_decided_in_this_method": false}, "notes_on_the_results": {"notes": ["In the calculated order, spins are parallel out to 9.63 Å, and opposed in all of the Ti–Ti pairs at 10.61 Å and in all at 11.45 Å. The real crystal's pattern can be another.", "It isn't an altermagnet, since a translation takes one spin's atoms to the other's, which makes the two spins' bands the same at every k-point. None of the orders that were searched is one.", "The remaining notes are on the crystal's structure and ground state.", "The magnetic order is undecided, since the lowest states are too close to rank with confidence."]}}